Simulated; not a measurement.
{"formula": "NaCoRuCl6", "space_group": "C2", "property": "magnetic ground state among collinear orders", "method": {"name": "r²SCAN+U (U = 2.3 eV on Co)", "program": "dft", "known_error": "On oxides and halides with a U in our tests, it told rightly whether a magnet has a net moment or is an antiferromagnet in 158 of 184, missed measured ordered moments by 0.3 μB on average, and gave an order to 10 of 11 that really have none. Its competing phases and elements may have used any of our builds. Put on one zero, their energies agreed within 0.13 meV per atom in nine of ten, but about one magnetic run in fifty ended in another state."}, "notes": ["The moments are spins alone, and a site's is that within a sphere whose radius is about 0.4 of its atom's shortest bond. That holds only a third to three quarters of a 4d or 5d ion's spin.", "A label such as Cl2 counts that element's sites, in the structure's order.", "The crystal's structure is within 0.1 Å of space group P312.", "With a U, an order of the d orbitals can distort a crystal far more than it really does."], "caution": "Some of these results are doubtful; see the notes after them.", "values": {"magnetic_order": "antiferromagnetic", "kind_of_order_is_decided_in_this_method": true, "net_moment_μB_per_formula_unit": 0.0, "site_moments_μB": {"Co": [2.67, -2.67], "Ru": [0.71, -0.71], "Cl2": [0.07, -0.07]}, "list_of_orders": [{"order": "the ground state's order (spins opposed in none of the Co–Ru pairs at 3.58 Å, all at 3.61 Å and none of the Co–Co pairs at 6.13 Å)", "energy_meV_per_magnetic_atom": -3.5}, {"order": "spins opposed in none of the Co–Ru pairs at 3.58 Å, all at 3.61 Å and all of the Co–Co pairs at 6.13 Å", "energy_meV_per_magnetic_atom": -3.5}, {"order": "spins opposed in half of the Co–Ru pairs at 3.58 Å, all at 3.61 Å and none of the Co–Co pairs at 6.13 Å", "energy_meV_per_magnetic_atom": -2.3}, {"order": "Co opposed to Ru (spins opposed in all of the Co–Ru pairs at 3.58 Å, all at 3.61 Å and none of the Co–Co pairs at 6.13 Å)", "energy_meV_per_magnetic_atom": -1.2}, {"order": "parallel spins", "energy_meV_per_magnetic_atom": 0}]}, "structure": {"cell": {"a": 6.244, "b": 10.713, "c": 6.134, "beta": 90.52}, "sites": [["Na", "2a", 0, 0, 0], ["Co", "2b", 0, 0.6714, 0.5], ["Ru", "2b", 0, 0.334, 0.5], ["Cl", "4c", 0.1365, 0.4986, 0.7231], ["Cl", "4c", 0.1713, 0.1863, 0.7215], ["Cl", "4c", 0.1858, 0.8249, 0.7211]], "relaxed_in": "r²SCAN+U (U = 2.3 eV on Co)", "starting_structure": "a calculated one from the Alexandria database"}, "ground_state": {"method": "r²SCAN+U", "program": "dft", "energy_above_hull_meV_per_atom": 14}, "notes_on_the_results": {"notes": ["By their coarse meshes of k-points, the list's energies can be several meV off.", "The crystal's relaxation began in space group P312 with 9 atoms in the primitive cell, and didn't keep that symmetry.", "Spins are parallel out to 3.58 Å, and opposed in all of the Co–Ru pairs at 3.61 Å. The spins form (010) layers 1.7 to 3.6 Å apart, two up and two down.", "This is the lowest state found from 13 collinear starts. The list's distances and energies, per Co or Ru atom, are from rougher runs with fewer k-points, on the structure relaxed from parallel spins. With the full k-points, and relaxed only where that promised a gain, this state lies 3.5 meV per Co or Ru atom below parallel spins. Relaxing this order promised next to no gain, so its structure is the one to which the parallel start relaxed. The list leaves out further states, from −1.9 up.", "The electrons with a U may settle in several states, and this is the lowest that a search found in this cell. The orbitals with a U have less symmetry than the starting structure, and the atoms were free to follow. A run that starts from free atoms' orbitals, with high parallel spins, ends instead in another insulating state. That lies 2 meV per atom above the lowest state that a search of the orbitals finds, with both on a starting guess that a learned potential had relaxed and DFT hadn't.", "The crystal has moments on Ru, which has no U, and in our tests on such compounds the gap in r²SCAN+U was typically a third of HSE06's.", "The ground state leaves out spin–orbit coupling, which is strong on Ru, and can change or remove the moments, and with them the order and any gap."]}}